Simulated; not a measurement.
{"formula": "Co2ZrGa", "space_group": "P6_3/mmc", "property": "plasma frequency and Fermi velocity", "method": {"name": "r²SCAN", "program": "The DFT code and BoltzTraP2 26.3.1", "known_error": "In our tests on 28 metals, its plasma frequencies missed the measured ones by 13% in the median and were mostly too high, most of all in the magnets Fe and FeSn, at 1.7 and 2.6 times the measured."}, "notes": ["BoltzTraP2 interpolated the bands from 1050 irreducible k-points. The sums over the Fermi surface are at 300 K, without spin–orbit coupling, averaged over magnetic domains. The plasma frequency is Drude's, unscreened. All electrons are taken to have one mean free path λ, which isn't calculated. Correlations that make electrons heavier are left out.", "These are the figures of the magnetic order that is given, and can change much with that order.", "The remaining notes are on the crystal's structure and ground state.", "r²SCAN puts the magnetic metals Cr, Fe and Co too low in energy beside many of their compounds, so one that has been made can seem unstable, most of all where that element is among its competing phases.", "r²SCAN can give a metal moments that are too large, or that the real one lacks, and can choose the wrong order."], "caution": "The crystal's structure or ground state is in some doubt; see the notes after the results.", "values": {"plasma_frequency_eV": 2.63, "rms_fermi_velocity_1e5_m_per_s": 2.59, "resistivity_times_mean_free_path_1e-16_ohm_m2": 19.9, "lowest_plasma_frequency_eV": 2.04, "highest_plasma_frequency_eV": 2.88, "resistivity_times_mean_free_path_along_best_axis_1e-16_ohm_m2": 17.1, "resistivity_times_mean_free_path_along_worst_axis_1e-16_ohm_m2": 29.3}, "structure": {"cell": {"a": 4.153, "c": 7.894}, "sites": [["Co", "4f", "1/3", "2/3", 0.5987], ["Zr", "2c", "1/3", "2/3", 0.25], ["Ga", "2a", 0, 0, 0]], "relaxed_in": "r²SCAN", "starting_structure": "a calculated one from the Open Quantum Materials Database"}, "ground_state": {"method": "r²SCAN", "program": "dft", "energy_above_hull_meV_per_atom": 103, "magnetic_order": "antiferromagnetic"}, "notes_on_the_results": {"notes": ["The plasma frequency is 2.88 eV in the ab plane and 2.04 along c, with a root mean square of 2.63. On their own k-mesh, these sums have 0.58 states per eV and atom at the Fermi level.", "The resistivity times λ is 17.1 × 10⁻¹⁶ Ω m² in the ab plane and 29.3 along c, with a harmonic mean of 19.9.", "The remaining notes are on the crystal's structure and ground state.", "The crystal lies 103 meV per atom above another structure of this formula, one from the Materials Project in space group Fm-3m.", "In its magnetic order, a distortion strains the crystal by up to 0.3%, which is averaged out in the structure that is given."]}, "run_times": {"this_property": ["r²SCAN single point with band energies, 9 runs (16 atoms, 400 k-points, spin-polarised): from 56 s (bands at 164 k-points) to 2.4 min (bands at 320 k-points) on 16 vCPUs (Intel Xeon), summing to 15 min.", "BoltzTraP2, band interpolation and Boltzmann transport, 4 runs (16 atoms, 18 bands): from 4 s (69 irreducible k-points) to 11 s (1,050 irreducible k-points) on 4 vCPUs (AMD EPYC), summing to 26 s.", "Together these used 4.0 vCPU-hours."]}}